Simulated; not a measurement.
{"material": "amorphous SiO₂/largely crystalline HfO₂ with an oxide layer of 75% Nb and 25% Li", "family": "dipole layers between amorphous silica and largely crystalline hafnia", "design": {"dopant": "Li", "codopant": "Nb", "share": 75}, "added_cations_1e14_per_cm2": {"Li": 1.81, "Nb": 5.44}, "method": "Learned potentials made this structure. NEP89 quenched the two films, and PET-MAD relaxed them, and then, with every mass set to 25 u, melted the middle of the stack at 5000 K, held it at 3200 K for 4.5 ps, cooled it to 1400 K in 9 ps and then to 100 K, and relaxed it. r²SCAN at 500 eV (PAW, Γ point, dipole correction) then relaxed it for up to 12 steps, towards 0.12 eV/Å. Atoms tagged 0 stayed where the potentials put them, and those tagged 2 moved as one body. The undoped stacks' and crystalline oxides' values were calculated beforehand in the DFT code, with the same PAW files. A threshold shift is the vacuum step of a blank, which is the same stack with a layer of HfO₂, less this stack's.", "check_against_measurements": "This method missed its check: for six elements, differences between mean shifts were 0.32 V off, where 0.25 was allowed and predicting no change gives 0.44. That supports a large change's direction, and not its size. The other quantities are unchecked. No measured shift was compared for Li. No measured shift was compared for Nb.", "limits": "There is no silicon channel, gate metal or fixed charge, and the layer was put at the interface by hand. The potentials have no explicit long-range electrostatics. PET-MAD's energies favour large dipoles more than r²SCAN's do, so it probably exaggerates differences between layers. The slab's free faces can set its gap. The melt's height is fixed by an assumed volume for each oxide, which the added thickness mostly repeats.", "note": "This is one small glass. Its step scatters from glass to glass by 0.6 to 1.2 V, depending on the layer, so only the mean of many is a prediction. A state's shares are as the DFT code divides it among the atoms, and another division would give other shares.", "zero_of_the_shifts": "The blank only adds HfO₂ to HfO₂, which should shift nothing, yet its vacuum step lies 0.26 ± 0.05 V from that of the stack with no layer, for an unknown cause. So the zero of these shifts is unsure by about that much, and those from the blank were mostly more negative than the measured ones.", "threshold_shift_of_all_cells_V": {"mean": -0.38, "standard_error": 0.066, "cells": 128, "mean_from_the_stack_with_no_layer": -0.116}, "r2SCAN": {"vacuum_step_hafnia_less_silica_eV": -0.419, "slab_gap_eV": 2.899, "highest_filled_state_shares": {"O": 0.95, "Si": 0.0, "Hf": 0.04, "Nb": 0.0, "Li": 0.0}, "lowest_empty_state_shares": {"O": 0.33, "Si": 0.02, "Hf": 0.01, "Nb": 0.64, "Li": 0.0}, "threshold_shift_V": -1.17, "largest_force_left_eV_per_angstrom": 0.099, "dopants": {"Li": {"effective_coordination_number": 3.82, "oxygen_bond_angstrom": 1.94, "share_of_its_oxygens_on_Si": 0.0, "share_of_its_oxygens_on_Hf": 1.0}, "Nb": {"effective_coordination_number": 4.53, "oxygen_bond_angstrom": 1.914, "share_of_its_oxygens_on_Si": 0.25, "share_of_its_oxygens_on_Hf": 0.58}}, "Si_O_Si_bridges": 45, "oxygens_on_one_Si": 6, "O_O_bonds": 0}, "structure_from_the_learned_potentials": {"cell_angstrom": [10.5, 10.5, 29.0], "elements": "O Si O O Si O O O O O O O Si Si O O Si Si O O Si O O O O O O Si Si O Si Si O Si Si Si O Si O O O Si Si O O O O O Si Si O O Si Si O O O O O O Si O O O O Si O O O O Si O O O O Hf O O Hf O O O O O O O Hf O O O O O O Hf O O O O Hf O O O Hf Hf O O Hf Hf O O O O O O O O Hf O Hf O Hf Hf O Hf O Hf O Hf O Hf Hf O Hf O O Hf O Hf Hf O O Hf O Hf O O O O Nb O Nb O O Nb O O Nb O O O Li Nb O O Nb O O Li", "tags": "111010100010011100000100100111111011000101011111000100100001010010110010122222112211112221212122112212111122211111121222122221212111212122211211111111111111111111111111", "positions_angstrom": [[2.369, 5.23, 10.155], [1.77, 7.964, 11.687], [10.073, 1.808, 10.956], [10.174, 3.996, 5.139], [6.41, 1.989, 13.285], [6.128, 1.006, 5.617], [5.684, 1.637, 10.097], [4.032, 7.667, 8.24], [0.287, 7.834, 7.455], [8.171, 8.088, 7.804], [3.18, 8.189, 12.505], [9.475, 1.37, 5.53], [5.433, 10.312, 6.511], [2.786, 3.911, 9.286], [9.749, 8.552, 9.815], [8.736, 10.198, 11.615], [9.619, 8.668, 8.204], [2.504, 10.096, 6.772], [2.319, 4.42, 5.517], [2.261, 8.677, 5.97], [0.765, 8.012, 5.91], [6.939, 6.873, 9.885], [1.303, 0.606, 6.4], [10.314, 9.224, 5.299], [4.338, 4.414, 15.6], [5.412, 8.695, 6.193], [7.575, 3.194, 5.441], [1.893, 5.12, 11.722], [5.231, 2.996, 10.831], [6.049, 4.339, 10.383], [4.605, 8.133, 11.674], [8.579, 1.2, 11.081], [9.929, 4.198, 9.802], [4.936, 7.294, 6.936], [6.208, 5.857, 10.915], [0.389, 3.096, 10.477], [6.409, 2.52, 7.743], [6.594, 1.3, 8.804], [6.242, 6.45, 7.383], [1.505, 2.882, 9.288], [8.523, 5.543, 8.362], [9.632, 8.899, 11.393], [10.264, 0.127, 6.184], [8.031, 1.171, 9.542], [1.008, 3.772, 11.816], [0.21, 5.312, 15.233], [4.77, 6.579, 11.186], [4.406, 9.115, 10.379], [9.132, 2.937, 5.847], [0.816, 5.0, 5.771], [6.099, 10.469, 7.994], [2.116, 7.994, 10.109], [6.217, 2.586, 6.118], [9.75, 4.507, 8.236], [1.138, 6.517, 12.04], [9.269, 3.171, 7.451], [0.504, 5.069, 7.369], [4.152, 6.164, 6.059], [0.719, 6.55, 5.207], [5.888, 8.445, 12.614], [3.755, 4.588, 6.29], [3.015, 5.001, 12.9], [2.544, 9.824, 8.365], [3.454, 4.271, 7.854], [7.92, 6.238, 14.795], [7.463, 6.754, 8.376], [7.068, 5.873, 12.27], [7.677, 1.917, 12.233], [3.888, 0.28, 6.37], [4.923, 3.544, 5.791], [3.29, 8.682, 9.247], [9.679, 10.195, 7.646], [1.405, 0.645, 20.129], [2.758, 2.445, 21.841], [0.032, 2.437, 22.036], [4.162, 7.687, 22.331], [2.79, 0.688, 23.792], [8.042, 0.689, 23.793], [6.442, 4.88, 15.402], [9.348, 1.175, 15.787], [0.026, 5.934, 22.04], [8.036, 4.188, 23.807], [9.114, 4.091, 20.285], [6.655, 0.865, 19.815], [1.044, 9.618, 18.12], [9.286, 5.505, 18.186], [9.409, 4.184, 22.332], [2.786, 4.186, 23.802], [0.351, 0.682, 23.851], [6.37, 2.558, 17.726], [2.749, 5.931, 21.844], [5.437, 8.312, 16.042], [7.999, 5.932, 21.846], [8.083, 5.91, 19.734], [8.009, 2.448, 21.846], [0.033, 9.432, 22.032], [4.467, 0.414, 16.431], [1.411, 7.617, 19.899], [1.5, 2.436, 23.424], [8.039, 7.685, 23.797], [3.323, 8.68, 17.848], [5.597, 7.692, 23.861], [5.102, 7.601, 18.048], [10.471, 0.73, 18.717], [8.3, 4.134, 16.167], [3.862, 2.564, 18.274], [4.162, 4.188, 22.331], [6.751, 2.44, 23.428], [5.278, 9.436, 22.04], [8.836, 9.873, 18.036], [9.129, 0.697, 20.241], [0.632, 6.958, 17.202], [6.713, 7.358, 19.303], [1.473, 4.367, 19.748], [5.419, 6.265, 14.203], [0.347, 7.685, 23.856], [5.011, 4.238, 18.422], [5.602, 0.688, 23.854], [9.414, 7.683, 22.328], [5.595, 4.188, 23.86], [5.146, 0.875, 18.414], [4.168, 0.69, 22.328], [2.787, 7.685, 23.799], [6.746, 5.937, 23.432], [5.283, 2.44, 22.039], [7.744, 2.578, 19.784], [5.275, 5.94, 22.045], [2.487, 9.319, 19.712], [2.756, 9.435, 21.843], [2.562, 6.007, 19.813], [7.638, 9.392, 19.653], [8.918, 2.271, 18.147], [1.499, 9.432, 23.424], [9.029, 7.755, 20.17], [8.008, 9.435, 21.844], [2.385, 2.532, 19.69], [0.345, 4.184, 23.858], [9.419, 0.684, 22.326], [6.749, 9.437, 23.426], [3.916, 0.543, 19.977], [4.009, 7.741, 20.158], [1.495, 5.932, 23.428], [6.639, 4.331, 19.645], [1.705, 8.379, 16.582], [7.118, 0.362, 16.343], [0.63, 9.06, 11.999], [5.297, 2.835, 12.445], [5.8, 0.555, 13.748], [9.516, 5.947, 16.314], [5.914, 9.474, 18.448], [8.045, 2.264, 16.45], [0.202, 9.309, 15.52], [6.127, 5.633, 17.187], [5.704, 10.048, 15.431], [0.995, 2.33, 18.26], [8.761, 7.781, 16.583], [3.662, 5.743, 14.511], [3.737, 3.152, 10.328], [3.817, 5.911, 18.192], [2.776, 7.139, 15.297], [10.402, 7.708, 18.84], [7.388, 7.44, 13.382], [8.869, 7.783, 12.303], [3.995, 4.238, 20.212], [8.93, 9.527, 16.043], [7.728, 9.06, 14.553], [6.77, 2.835, 14.666], [10.415, 3.978, 18.808]]}, "structure_after_r2SCAN": {"cell_angstrom": [10.5, 10.5, 29.0], "elements": "O Si O O Si O O O O O O O Si Si O O Si Si O O Si O O O O O O Si Si O Si Si O Si Si Si O Si O O O Si Si O O O O O Si Si O O Si Si O O O O O O Si O O O O Si O O O O Si O O O O Hf O O Hf O O O O O O O Hf O O O O O O Hf O O O O Hf O O O Hf Hf O O Hf Hf O O O O O O O O Hf O Hf O Hf Hf O Hf O Hf O Hf O Hf Hf O Hf O O Hf O Hf Hf O O Hf O Hf O O O O Nb O Nb O O Nb O O Nb O O O Li Nb O O Nb O O Li", "tags": "111010100010011100000100100111111011000101011111000100100001010010110010122222112211112221212122112212111122211111121222122221212111212122211211111111111111111111111111", "positions_angstrom": [[2.443, 5.217, 10.184], [1.811, 7.955, 11.704], [10.163, 1.76, 10.852], [10.174, 3.996, 5.139], [6.56, 2.005, 13.165], [6.128, 1.006, 5.617], [5.722, 1.642, 10.109], [4.032, 7.667, 8.24], [0.287, 7.834, 7.455], [8.171, 8.088, 7.804], [3.206, 8.272, 12.501], [9.475, 1.37, 5.53], [5.433, 10.312, 6.511], [2.818, 3.906, 9.293], [9.801, 8.547, 9.794], [8.781, 10.196, 11.568], [9.619, 8.668, 8.204], [2.504, 10.096, 6.772], [2.319, 4.42, 5.517], [2.261, 8.677, 5.97], [0.765, 8.012, 5.91], [6.911, 6.913, 9.864], [1.303, 0.606, 6.4], [10.314, 9.224, 5.299], [4.661, 4.281, 15.642], [5.412, 8.695, 6.193], [7.575, 3.194, 5.441], [1.982, 5.08, 11.758], [5.251, 3.017, 10.806], [5.998, 4.378, 10.299], [4.629, 8.157, 11.689], [8.662, 1.186, 10.988], [9.945, 4.195, 9.798], [4.936, 7.294, 6.936], [6.202, 5.872, 10.886], [0.43, 3.1, 10.45], [6.409, 2.52, 7.743], [6.594, 1.3, 8.804], [6.242, 6.45, 7.383], [1.527, 2.906, 9.246], [8.523, 5.543, 8.362], [9.661, 8.883, 11.364], [10.264, 0.127, 6.184], [8.059, 1.15, 9.475], [1.042, 3.761, 11.798], [0.562, 5.304, 15.038], [4.777, 6.598, 11.21], [4.441, 9.119, 10.37], [9.132, 2.937, 5.847], [0.816, 5.0, 5.771], [6.099, 10.469, 7.994], [2.144, 7.988, 10.121], [6.217, 2.586, 6.118], [9.75, 4.507, 8.236], [1.256, 6.488, 12.091], [9.269, 3.171, 7.451], [0.504, 5.069, 7.369], [4.152, 6.164, 6.059], [0.719, 6.55, 5.207], [5.904, 8.432, 12.655], [3.755, 4.588, 6.29], [3.132, 4.873, 12.891], [2.544, 9.824, 8.365], [3.454, 4.271, 7.854], [8.148, 6.22, 14.659], [7.463, 6.754, 8.376], [7.132, 5.835, 12.184], [7.801, 1.994, 12.095], [3.888, 0.28, 6.37], [4.923, 3.544, 5.791], [3.305, 8.687, 9.255], [9.679, 10.195, 7.646], [1.752, 0.633, 19.886], [3.119, 2.42, 21.599], [0.393, 2.411, 21.793], [4.523, 7.661, 22.089], [3.151, 0.663, 23.55], [8.403, 0.663, 23.55], [6.737, 4.81, 15.289], [9.684, 1.125, 15.561], [0.387, 5.908, 21.798], [8.397, 4.162, 23.564], [9.468, 4.067, 20.04], [7.012, 0.852, 19.574], [1.345, 9.559, 17.922], [9.598, 5.422, 17.93], [9.77, 4.158, 22.089], [3.147, 4.16, 23.559], [0.712, 0.656, 23.608], [6.724, 2.545, 17.484], [3.111, 5.906, 21.602], [5.77, 8.252, 15.814], [8.36, 5.906, 21.603], [8.42, 5.891, 19.493], [8.37, 2.422, 21.603], [0.394, 9.406, 21.79], [4.795, 0.354, 16.227], [1.763, 7.598, 19.703], [1.861, 2.411, 23.181], [8.4, 7.659, 23.554], [3.65, 8.664, 17.622], [5.959, 7.666, 23.619], [5.436, 7.583, 17.865], [10.823, 0.715, 18.478], [8.651, 4.087, 15.897], [4.214, 2.518, 18.058], [4.523, 4.162, 22.088], [7.112, 2.414, 23.186], [5.64, 9.411, 21.797], [9.162, 9.854, 17.79], [9.486, 0.666, 19.995], [0.947, 6.934, 17.017], [7.053, 7.351, 19.115], [1.813, 4.336, 19.519], [5.59, 6.107, 14.114], [0.709, 7.659, 23.614], [5.333, 4.211, 18.194], [5.963, 0.662, 23.611], [9.775, 7.657, 22.086], [5.956, 4.162, 23.618], [5.507, 0.847, 18.188], [4.529, 0.664, 22.085], [3.148, 7.659, 23.556], [7.107, 5.911, 23.189], [5.644, 2.415, 21.796], [8.096, 2.572, 19.559], [5.636, 5.914, 21.802], [2.831, 9.296, 19.485], [3.118, 9.41, 21.6], [2.887, 5.975, 19.581], [7.982, 9.366, 19.43], [9.266, 2.242, 17.912], [1.86, 9.406, 23.181], [9.386, 7.726, 19.912], [8.37, 9.409, 21.602], [2.732, 2.502, 19.456], [0.706, 4.158, 23.615], [9.78, 0.658, 22.084], [7.11, 9.411, 23.183], [4.276, 0.51, 19.745], [4.368, 7.722, 19.906], [1.856, 5.906, 23.185], [6.98, 4.305, 19.416], [2.01, 8.351, 16.385], [7.435, 0.338, 16.118], [0.643, 9.025, 12.006], [5.404, 2.879, 12.413], [6.009, 0.538, 13.546], [9.827, 5.913, 16.097], [6.272, 9.448, 18.217], [8.383, 2.221, 16.229], [0.513, 9.26, 15.292], [6.513, 5.626, 17.042], [6.013, 9.996, 15.208], [1.352, 2.311, 18.01], [9.091, 7.749, 16.37], [3.866, 5.537, 14.515], [3.742, 3.092, 10.322], [4.151, 5.889, 17.966], [3.098, 7.024, 15.203], [10.768, 7.787, 18.629], [7.455, 7.394, 13.328], [8.886, 7.719, 12.174], [4.331, 4.216, 19.972], [9.25, 9.502, 15.829], [7.991, 9.034, 14.364], [7.003, 2.794, 14.532], [10.767, 3.945, 18.56]]}, "run_times": ["melt and quench of 2 cells with the learned potential PET-MAD, 64 runs (168 atoms): 2,368 to 6,025 s each on 4 vCPUs (AMD EPYC, Intel Xeon).", "r²SCAN relaxation, 128 runs (168 atoms): 86 to 1,017 s each on 16 vCPUs (AMD EPYC, Intel Xeon).", "HSE06 single point, 4 runs (168 atoms): 381 to 480 s each on 16 vCPUs (AMD EPYC)."]}